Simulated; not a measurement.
{"formula": "RbMnICl6", "space_group": "Cm", "property": "magnetic ground state among collinear orders", "method": {"name": "r²SCAN+U+rVV10 (U = 1.7 eV on Mn)", "program": "dft", "known_error": "On oxides and halides with a U in our tests, it told rightly whether a magnet has a net moment or is an antiferromagnet in 158 of 184, missed measured ordered moments by 0.3 μB on average, and gave an order to 10 of 11 that really have none. Its competing phases and elements may have used any of our builds. Put on one zero, their energies agreed within 0.13 meV per atom in nine of ten, but about one magnetic run in fifty ended in another state."}, "notes": ["The moments are spins alone, and a site's is that within a sphere whose radius is about 0.4 of its atom's shortest bond.", "A label such as Cl4 counts that element's sites, in the structure's order.", "The values with spin–orbit coupling rest on a further run, with no atom moved and the spins started along c. All the others leave it out.", "In our tests on five chlorides and bromides, the gap in r²SCAN with a U was up to 1.5 eV too narrow.", "With spin–orbit coupling a gap in r²SCAN+U+rVV10 is usually too narrow, so it needn't be nearer the real one than the gap without."], "caution": "Some of these results are doubtful; see the notes after them.", "values": {"magnetic_order": "ferromagnetic", "kind_of_order_is_decided_in_this_method": true, "net_moment_μB_per_formula_unit": 3.0, "magnetisation_T": 0.13, "site_moments_μB": {"Mn": 3.22, "I": -0.06, "Cl4": -0.05, "Cl1": -0.07, "Cl3": -0.05, "Cl2": -0.07}, "with_spin_orbit": {"sizes_of_spin_moments_μB": {"Mn": 3.23}, "net_spin_moment_μB_per_formula_unit": 3.01}, "without_it_on_the_same_k_points": {"sizes_of_spin_moments_μB": {"Mn": 3.22}, "net_spin_moment_μB_per_formula_unit": 3.0}, "list_of_orders": [{"order": "parallel spins", "energy_meV_per_magnetic_atom": 0}, {"order": "spins opposed in none of the Mn–Mn pairs at 6.56 Å and all at 7.52 Å", "energy_meV_per_magnetic_atom": 3.1}, {"order": "spins opposed in 1/4 of the Mn–Mn pairs at 6.56 Å and 3/4 at 7.52 Å", "energy_meV_per_magnetic_atom": 3.3}, {"order": "spins opposed in half of the Mn–Mn pairs at 6.56 Å and half at 7.52 Å", "energy_meV_per_magnetic_atom": 5.6}, {"order": "spins opposed in all of the Mn–Mn pairs at 6.56 Å and all at 7.52 Å", "energy_meV_per_magnetic_atom": 6.9}]}, "structure": {"cell": {"a": 10.636, "b": 7.675, "c": 8.126, "beta": 127.4}, "sites": [["Rb", "2a", 0, 0, 0], ["Mn", "2a", 0.4912, 0, 0.5994], ["I", "2a", 0.4913, 0, 0.0981], ["Cl", "2a", 0.3275, 0, 0.7056], ["Cl", "2a", 0.655, 0, 0.4936], ["Cl", "4b", 0.1508, 0.2924, 0.8389], ["Cl", "4b", 0.3368, 0.2091, 0.3655]], "relaxed_in": "r²SCAN+U+rVV10 (U = 1.7 eV on Mn)", "starting_structure": "a calculated one from the Alexandria database"}, "ground_state": {"method": "r²SCAN+U+rVV10", "program": "dft", "energy_above_hull_meV_per_atom": 129}, "notes_on_the_results": {"notes": ["By their coarse meshes of k-points, the list's energies can be several meV off.", "The crystal's relaxation moved far from the starting structure.", "The crystal's relaxation began in space group P1 with 9 atoms in the primitive cell, and ended within 0.03 Å of the higher symmetry of space group Cm.", "This is the lowest state found from ten collinear starts. The list's distances and energies, per Mn, are from rougher runs with fewer k-points, on the structure relaxed from parallel spins. With the two compared states relaxed and with the full k-points, the best other state lies 2.9 meV per Mn higher. The list leaves out further states, from +8.2 up."]}}